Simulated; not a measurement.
{"formula": "Tm4N2S3", "space_group": "C2/m", "property": "effective masses", "method": {"name": "r²SCAN without spin–orbit coupling or phonons, as the bare bands' conductivity masses, averaged over each edge's carriers at 300 K", "program": "Our DFT code and BoltzTraP2 26.3.1", "known_error": "We have no test with 4f electrons in the core, and in our tests against HSE06 with spin–orbit coupling, r²SCAN's mean masses were 8% off for the electrons of 12 semiconductors and 13% off for the holes of nine, which were mostly too light."}, "notes": ["A carrier's mass is the harmonic mean over directions.", "The distance to the next band is the least at one k-point, among the states within 0.1 eV of the edge.", "Real 4f levels, which are left out, can lie within the gap, and then take the place of a band edge.", "Coordinates of k are in the reciprocal axes of the conventional cell.", "The remaining notes are on the crystal's structure and ground state.", "Tm is calculated as trivalent, with its 4f electrons held in the core, so their moment and levels are left out. Its PAW file is pslibrary's, regenerated with an added f projector that was set by agreement with VASP.", "Tm's empty 4f level may really lie below the conduction band, and narrow the gap.", "The gap in r²SCAN is typically 20 to 30% too narrow, by our tests."], "caution": "The crystal's structure or ground state is in some doubt; see the notes after the results.", "structure": {"cell": {"a": 12.671, "b": 3.75, "c": 9.663, "beta": 128.07}, "sites": [["Tm", "4i", 0.2385, 0, 0.3518], ["Tm", "4i", 0.4369, 0, 0.1467], ["N", "4i", 0.3573, 0, 0.6379], ["S", "2a", 0, 0, 0], ["S", "4i", 0.1741, 0, 0.7833]], "relaxed_in": "r²SCAN", "starting_structure": "a calculated one, made by putting other elements into a structure from the Materials Project or the Crystallography Open Database and relaxing it with the learned potential PET-OMat"}, "values": {"electron_mass_mₑ": 0.99, "electron_masses_by_direction_mₑ": {"along b": 0.42, "at 6° from a": 2.2, "at 6° from the normal to the ab plane": 6.2}, "electron_density_of_states_mass_mₑ": 2.1, "effective_density_of_conduction_states_at_300_K_per_cm3": 7.6e+19, "conduction_bottom_at": "zone-boundary point k = (1, 0, 0)", "distance_to_the_next_conduction_band_eV": 1.12, "hole_mass_mₑ": 0.71, "hole_masses_by_direction_mₑ": {"at 9° from the normal to the ab plane": 0.32, "along b": 1.2, "at 9° from a": 3.6}, "hole_density_of_states_mass_mₑ": 1.0, "effective_density_of_valence_states_at_300_K_per_cm3": 2.7e+19, "valence_top_at": "zone-boundary point k = (1, 0, −0.5)", "distance_to_the_next_valence_band_eV": 0.65}, "ground_state": {"method": "r²SCAN", "program": "our DFT code", "energy_above_hull_meV_per_atom": 0, "magnetic_order_without_4f_moments": "none"}, "notes_on_the_results": {"notes": ["The remaining notes are on the crystal's structure and ground state.", "Learned potentials relaxed some other structures of this formula and put them higher, and DFT didn't calculate them, so one may still be lower."]}, "run_times": {"this_property": ["Our DFT code, r²SCAN single point with band energies, 2 runs (9 atoms, 48 k-points): 6 s (bands at 1 k-point) and 14 s (bands at 88 k-points) on 4 vCPUs (AMD EPYC).", "Our DFT code, r²SCAN single point with band energies, 4 runs (9 atoms, 48 k-points): from 5 s to 13 s (both of those: bands at 320 k-points) on 16 vCPUs, summing to 32 s.", "BoltzTraP2, band interpolation and Boltzmann transport (9 atoms, 2 bands, 595 irreducible k-points): 6 s on 4 vCPUs (AMD EPYC).", "Together these used 10 vCPU-minutes."]}}